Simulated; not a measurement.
{"property": "capture of carriers at a defect's level", "host": "α-Al₂O₃", "formula": "Al2O3", "space_group": "R-3c", "defect": "Zn on a site of Al next to a vacancy of O", "symbol": "Zn_Al–v_O", "level": "(+1/0)", "series": ["Capture at the levels of Zn_Al–v_O in α-Al₂O₃", "Capture at the (+1/0) level of Zn_Al in α-Al₂O₃, alone and with a neighbouring defect", "Capture at the (+1/0) level of v_O in α-Al₂O₃, alone and with a neighbouring defect"], "method": "Every value is calculated by DFT, and not measured, in our plane-wave PAW DFT code. Each is under its method's name: the screened hybrid HSE06; DD-r²SCAN, which is r²SCAN with a share of 1/ε∞ = 0.322 of unscreened exact exchange; the middle-range hybrid HISS; or plain r²SCAN, whose gap is too narrow. The cell has 190 sites, on r²SCAN's lattice, with one mean-value k-point and smooth cutoffs centred on 510 eV (HSE06 and HISS) and 540 eV (DD-r²SCAN and r²SCAN). Each charge's start came from a search of many sites, shapes and spins in r²SCAN and HSE06, on an earlier build. HSE06 relaxed those starts. To find two states that a downhill path joins, one charge's structure is then given the other charge and relaxed. Each method relaxed both states at those spins, and followed each along the line through the minima, with closed shells kept unpolarised. Lower electronic states were searched for at both minima's structures, and not at the other points. The points take a looser SCF tolerance than the default, which moved a test's energy by under 0.2 meV. Where the carrier leaves its orbital on the defect, the difference of the two curves is extended as a straight line. Levels have Kumagai and Oba's correction (Phys. Rev. B 89, 195205), and count from that method's own band edges. The ions beyond the cell are added, as a second vibration that a point charge displaces, to the relaxation energies, Huang–Rhys factors, light, barriers and cross-sections. Cross-sections follow Alkauskas, Yan and Van de Walle (Phys. Rev. B 90, 075202), on each method's anharmonic curves. All take HSE06's electron–phonon coupling with the bands within 26 meV of the edge, uncorrected for the cell's charge, and a point charge's Sommerfeld factor at HSE06's harmonic mean mass. That analysis is by our own code. There is no spin–orbit coupling, dispersion term, vibrational entropy or narrowing of the gap by vibrations.", "lab_check": {"result": "This kind missed most of the marks that were set before it was compared with measurements. Only its levels passed. The figures are HSE06's, mostly for Si, Ge and GaN, and no gate oxide or silicon nitride was checked.", "levels": "Passed in HSE06 and DD-r²SCAN, and missed in the other two. 55 of 57 were found, and missed by 0.13 eV on average (10% of the gap), and by up to 0.67. DD-r²SCAN's missed by 0.13, HISS's by 0.18 and r²SCAN's by 0.28. Differences within a host missed by 0.14 eV, which is 90% of their mean size, though those over 0.2 eV had the right sign in 93% of pairs. The only three in oxides (Ga₂O₃ and ZnO) were all about 0.4 eV too shallow (34 to 71% of their depth). HSE06's gaps of GaN and AlN are 8% too narrow, and the other hybrids' 5 to 16% too wide. Oxides' gaps may be further off.", "relaxation_energies": "Missed. 20 were too large by 0.17 eV on average (53% of the measured mean), as an offset and not a factor, and the other hybrids' were larger still. In GaN about 0.07 eV of that comes from how the measured ones are defined. Changes within a host were good to 28%, and those over 0.1 eV had the right sign in 96% of pairs. Ten phonon energies were 37% too low, largely as they leave out the ions beyond the cell.", "light": "Missed. All 16 energies were too low, by 0.45 eV on average (17%; DD-r²SCAN's missed by 12% and HISS's by 11%) and by up to 1.3 in ZnO, though changes over 0.2 eV within a host all had the right sign. Ten widths in GaN were within 11% on average, but their order was unreliable.", "cross_sections": "Missed badly. 30 of 44 got a value. The 16 that release under three times their relaxation energy were off by a median factor of 10, and by up to 10⁵. The other 14 were off by a median factor of about 6,000, and by up to 10¹⁰ or more, nearly all too low, as were all 7 at attractive centres.", "barriers": "Missed. The cross-sections' own had a value for only 11, which missed by 0.02 eV on average, or as much as their size. Of the 16 classical barriers on the curves, 8 were under 0.1 eV, and the rest were 0.12 to 2.3 eV. So a high barrier or a small cross-section here doesn't show that the real capture is slow."}, "known_error": "A random sample, of 69 levels of 25 defects, was repeated in HSE06 in a cell about twice as large, at one k-point. In gaps over 2 eV the levels moved by 0.3% of the gap on average, the relaxation energies by 1.5% of their mean and the barriers by 5% of theirs. In narrower gaps those were 1.3%, 7% and 27%, the last mostly in a few cases. Cross-sections typically moved under twofold, but at worst by over 10⁵ (in Ge). By the later, fuller set of those repeats, about one in nine distances between the minima, and one in seven Huang–Rhys factors, moved by 10% or more. Searching 26 crossings in all coordinates changed their barriers by about 20% of their mean, and lowered 5 by over 0.1 eV. In a small cell, VASP's HSE06 repeated 172 sums of the two relaxation energies to 0.3% of their mean in the wider gaps, and to 0.5% in the narrower. In one more it ended in another electronic state, and was 55% higher. A barrier that rests on an extended curve is rough. Searching 61 defects again, with three times the random moves, found a lower state at 7 of their 183 stable charges (4%).", "definitions": "Q is the mass-weighted distance along the straight line from the higher charge's minimum (x = 0) to the lower's (x = 1). A charge's relaxation energy is its energy at the other's structure above its own minimum. Its phonon energy is from the cell's curvature along Q about that minimum, and its Huang–Rhys factor counts the phonons in its relaxation. A barrier on the curves is the least classical energy at which the two states meet, with the carrier at its band's edge. Tunnelling or a crossing off the line can make a real activation energy far lower, and a repulsive centre's field adds to it. Marcus's is (released − λ)²/4λ, for the mean relaxation energy λ, where the two are within twofold. A capture is inverted if it releases more than the final charge's relaxation energy. Light's energies are vertical ones, between the level and that band's edge. They're given where they lie in the gap and both charges keep the carrier on the defect, and don't show that it glows. A width is at half height, for a Gaussian. It takes one vibration along the line for all those in the cell, and so is narrower than they would give wherever soft and stiff ones both take part. A cross-section is for direct capture by many phonons alone, into one final structure, and is the coefficient over √(3kT/m), with the density-of-states mass. It leaves out capture through excited or hydrogen-like states, other vibrations, Auger capture and light, so a real one can be far larger. The carrier is taken to be in its band, though many oxides trap holes by themselves. A host's atom between the sites, with an empty site beside it, has sometimes just swung aside by about 1 Å, with its bonds whole. A small v is a vacancy.", "band_gap_eV": {"HSE06": 8.11, "DD-r²SCAN": 10.15, "HISS": 9.45, "r²SCAN": 7.15}, "level_above_valence_band_eV": {"HSE06": 3.81, "DD-r²SCAN": 4.88, "HISS": 4.52, "r²SCAN": 2.96}, "distance_between_the_minima_u½Å": {"HSE06": 3.11, "DD-r²SCAN": 3.04, "HISS": 3.14, "r²SCAN": 3.14}, "longest_move_of_an_atom_Å": {"HSE06": 0.34, "DD-r²SCAN": 0.33, "HISS": 0.34, "r²SCAN": 0.34}, "part_of_each_relaxation_energy_from_ions_beyond_the_cell_eV": 0.39, "states": [{"charge": 1, "net_spin_μB": 0, "structure_in_HSE06": "One Zn lies on a 6-fold site of Al, with 5 O at 1.91 to 2.11 Å. A 4-fold site of O is empty, 1.94 Å from the Zn.", "relaxation_energy_eV": {"HSE06": 1.6, "DD-r²SCAN": 1.7, "HISS": 1.73, "r²SCAN": 1.55}, "phonon_energy_meV": {"HSE06": 33, "DD-r²SCAN": 35, "HISS": 35, "r²SCAN": 33}, "Huang_Rhys_factor": {"HSE06": 40.0, "DD-r²SCAN": 41.0, "HISS": 42.0, "r²SCAN": 39.0}}, {"charge": 0, "net_spin_μB": 1, "structure_in_HSE06": "One Zn lies on a 6-fold site of Al, with 5 O at 1.96 to 2.33 Å. A 4-fold site of O is empty, 1.61 Å from the Zn.", "relaxation_energy_eV": {"HSE06": 1.58, "DD-r²SCAN": 1.64, "HISS": 1.67, "r²SCAN": 1.54}, "phonon_energy_meV": {"HSE06": 33, "DD-r²SCAN": 34, "HISS": 34, "r²SCAN": 32}, "Huang_Rhys_factor": {"HSE06": 40.0, "DD-r²SCAN": 40.0, "HISS": 42.0, "r²SCAN": 40.0}}], "electron_capture": {"reaction": "Zn_Al–v_O(+1) + e⁻ → Zn_Al–v_O(0)", "centre": "attractive", "energy_released_eV": {"HSE06": 4.3, "DD-r²SCAN": 5.27, "HISS": 4.92, "r²SCAN": 4.19}, "barrier_on_the_curves_eV": {"DD-r²SCAN": "over 2.5"}, "Marcus's_barrier_eV": {"HSE06": 1.16, "DD-r²SCAN": 1.95, "HISS": 1.53, "r²SCAN": 1.13}, "emitted_light_eV": {"HSE06": 2.73, "DD-r²SCAN": 3.63, "HISS": 3.26, "r²SCAN": 2.65}, "its_width_at_0_K_eV": {"HSE06": 0.66, "DD-r²SCAN": 0.67, "HISS": 0.67, "r²SCAN": 0.65}, "absorbed_light_that_frees_the_carrier_eV": {"HSE06": 5.9, "DD-r²SCAN": 6.97, "HISS": 6.65, "r²SCAN": 5.75}, "doubts_on_the_cross_section": "An attractive centre often captures much faster through its hydrogen-like states.", "direct_multiphonon_cross_section_at_300_K_cm²": {"HSE06": 1.7e-23, "DD-r²SCAN": "under 1e-24", "HISS": "under 1e-24", "r²SCAN": 4.1e-23}, "in_HSE06": {"coupling_eV_per_u½Å": 0.083, "coupling_taken_at": "Zn_Al–v_O(0)", "Sommerfeld_factor_at_300_K": 10.0, "coefficient_at_300_K_cm³_per_s": 3.3e-16, "cross_section_cm²": {"150 K": 2.5e-24, "450 K": 2e-22}, "its_activation_energy_near_300_K_eV": 0.12}}, "hole_capture": {"reaction": "Zn_Al–v_O(0) + h⁺ → Zn_Al–v_O(+1)", "centre": "neutral", "energy_released_eV": {"HSE06": 3.81, "DD-r²SCAN": 4.88, "HISS": 4.52, "r²SCAN": 2.96}, "Marcus's_barrier_eV": {"HSE06": 0.78, "DD-r²SCAN": 1.54, "HISS": 1.18, "r²SCAN": 0.32}, "emitted_light_eV": {"HSE06": 2.21, "DD-r²SCAN": 3.18, "HISS": 2.79, "r²SCAN": 1.41}, "its_width_at_0_K_eV": {"HSE06": 0.66, "DD-r²SCAN": 0.69, "HISS": 0.69, "r²SCAN": 0.65}, "absorbed_light_that_frees_the_carrier_eV": {"HSE06": 5.39, "DD-r²SCAN": 6.52, "HISS": 6.19, "r²SCAN": 4.5}, "direct_multiphonon_cross_section_at_300_K_cm²": {"HSE06": 2.8e-23, "DD-r²SCAN": "under 1e-24", "HISS": "under 1e-24", "r²SCAN": 2.2e-19}, "in_HSE06": {"coupling_eV_per_u½Å": 0.0044, "coupling_taken_at": "Zn_Al–v_O(+1)", "Sommerfeld_factor_at_300_K": 1.0, "coefficient_at_300_K_cm³_per_s": 2.2e-16, "cross_section_cm²": {"150 K": 4.3e-24, "450 K": 2.2e-22}, "its_activation_energy_near_300_K_eV": 0.11}}, "agreement_between_methods": {"the_level_lies": {"in the gap's lower half": "HSE06, DD-r²SCAN, HISS and r²SCAN"}, "the_lower_barrier_on_the_curves_is": {"the hole's": "HSE06, DD-r²SCAN, HISS and r²SCAN"}, "the_electron's_capture_is": {"inverted": "HSE06, DD-r²SCAN, HISS and r²SCAN"}, "the_hole's_capture_is": {"inverted": "HSE06, DD-r²SCAN, HISS and r²SCAN"}, "range_of_λ_among_the_hybrids_as_percent_of_its_mean": 7}, "atoms_in_HSE06": {"orbital_that_takes_the_carrier": "By Löwdin's projections at x = 0.5 and one k-point, which can make like atoms differ, it has 23% on Al2 (mostly p), 14% on Zn1 (mostly s), 12% on Al1 (mostly p) and 12% on Al3 (mostly p), and 1% on the half of the atoms that is furthest from the defect.", "bonds_and_near_distances_that_change_most_Å_from_+1_to_0": ["Al2–Zn1 3.542 → 3.095", "Al1–Zn1 3.717 → 3.331", "O3–Zn1 2.032 → 2.331", "Al3–Zn1 3.024 → 2.789", "Al2–O8 1.782 → 1.872", "O4–Zn1 2.079 → 2.146", "O5–Zn1 2.106 → 2.163", "Al4–O6 1.971 → 1.917", "O7–Al5 1.966 → 1.914"], "shortest_distances_between_a_vacancy's_neighbours_Å": ["Al–Al 2.91 → 2.81 (2.65 in the perfect crystal)", "Al–Zn 3.02 → 2.79 (2.79 in the perfect crystal)", "Al–Al 3.13 → 2.95 (2.79 in the perfect crystal)", "Al–Zn 3.54 → 3.09 (3.22 in the perfect crystal)", "Al–Zn 3.72 → 3.33 (3.50 in the perfect crystal)", "Al–Al 3.97 → 3.75 (3.50 in the perfect crystal)"], "columns": "atom | place at x = 0, in Å from the defect's middle | move to x = 1, in Å | moments at x = 0 and 1, in μB | Bader charges likewise", "nearest_atoms": ["Zn1 | 0.39 -0.79 -0.41 | -0.13 0.24 0.20 | 0.00 0.23 | 1.33 0.94", "O1 | 2.11 -0.82 0.43 | -0.02 0.00 0.00 | 0.00 0.01 | -1.62 -1.63", "O2 | -0.67 -2.15 0.45 | 0.00 -0.01 -0.01 | 0.00 0.02 | -1.62 -1.63", "O3 | 1.14 -2.00 -1.86 | -0.04 0.01 0.02 | 0.00 0.00 | -1.66 -1.69", "O4 | -1.16 -0.69 -1.78 | -0.01 -0.01 -0.02 | 0.00 0.03 | -1.65 -1.67", "O5 | 1.06 0.64 -1.80 | 0.01 0.01 -0.02 | 0.00 0.03 | -1.66 -1.68", "Al1 | 0.40 2.17 1.84 | -0.03 -0.05 -0.06 | 0.00 0.11 | 2.57 2.54", "Al2 | -2.29 0.65 1.40 | 0.15 0.01 -0.08 | 0.00 0.18 | 2.56 2.40", "Al3 | 0.42 2.16 -1.07 | -0.03 -0.04 0.05 | 0.00 0.09 | 2.57 2.55", "Al4 | 0.34 4.83 1.25 | 0.00 -0.01 -0.01 | 0.00 0.00 | 2.59 2.59", "Al5 | 2.75 3.44 -0.44 | -0.01 -0.01 0.00 | 0.00 0.00 | 2.59 2.59"]}, "curves_in_HSE06": {"columns": "x | Q in u½Å | the cell's energy in eV above its own minimum, of Zn_Al–v_O(+1) | of Zn_Al–v_O(0). Brackets mark a point that the curve leaves out, as one charge's electrons are changing their state there or before it, and a dash one that wasn't obtained.", "points": ["-1.29 | -4.02 | 2.643 | (6.414)", "-0.98 | -3.06 | 1.429 | 4.710", "-0.67 | -2.07 | 0.620 | 3.285", "-0.34 | -1.04 | 0.150 | 2.101", "0.00 | 0.00 | 0.000 | 1.182", "0.25 | 0.78 | 0.079 | 0.670", "0.50 | 1.55 | 0.310 | 0.300", "0.75 | 2.33 | 0.687 | 0.076", "1.00 | 3.11 | 1.206 | 0.000", "1.34 | 4.16 | 2.135 | 0.145", "1.69 | 5.25 | 3.339 | 0.607", "2.04 | 6.34 | 4.774 | 1.407", "2.40 | 7.47 | 6.440 | 2.608"]}, "host_crystal": {"primitive_cell_Å": ["-4.7596 0.0000 0.0000", "2.3798 -4.1219 0.0000", "-2.3798 1.3740 4.3321"], "supercell_matrix": [[-2, -3, -1], [0, 2, -1], [3, 0, -1]], "nearest_image_Å": 12.7, "means_over_directions_in_r²SCAN": {"optical_permittivity": 3.1, "static_permittivity": 10.1, "mean_longitudinal_optical_phonon_meV": 108}, "masses_of_one_band_and_valley_in_HSE06": {"electron": {"density_of_states": 0.38, "harmonic_mean": 0.38}, "hole": {"density_of_states": 2.1, "harmonic_mean": 0.9}}}, "run_times": ["HSE06 relaxation and search for lower electronic states in our DFT code, 3 runs (189 atoms): 22 to 28 s each on one H100.", "HSE06 in our DFT code: both charges' relaxations, the points of both curves, and the searches for lower electronic states (189 atoms): 141 s on one H100.", "HSE06 relaxation of the perfect supercell, and band edges in the primitive cell, in our DFT code (190 atoms): 22 s on one H200.", "HSE06 electron–phonon couplings with the band edges in our DFT code (189 atoms): 137 s on one H100.", "DD-r²SCAN in our DFT code: both charges' relaxations, the points of both curves, and the searches for lower electronic states (189 atoms): 179 s on one H100.", "DD-r²SCAN relaxation of the perfect supercell, and band edges in the primitive cell, in our DFT code (190 atoms): 14 s on one H200.", "HISS in our DFT code: both charges' relaxations, the points of both curves, and the searches for lower electronic states (189 atoms): 195 s on one H100.", "HISS relaxation of the perfect supercell, and band edges in the primitive cell, in our DFT code (190 atoms): 28 s on one H200.", "r²SCAN in our DFT code: both charges' relaxations, the points of both curves, and the searches for lower electronic states (189 atoms): 692 s on 32 vCPUs (AMD EPYC 9755).", "r²SCAN relaxation of the perfect supercell, and band edges in the primitive cell, in our DFT code (190 atoms): 12 s on 32 vCPUs (AMD EPYC)."]}